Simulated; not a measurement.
{"material": "amorphous Zr₅₇Ta₂₇Si₁₀Nb₆ oxide", "nominal_atomic_percent": {"Nb": 1.9, "O": 68.4, "Si": 3.16, "Ta": 8.53, "Zr": 18.01}, "how_its_cells_were_made": "The learned potential PET-MAD-S 1.6 cooled 6 melts of about 100 atoms (starting temperature 3700 to 4400 K) at 82 to 98 K/ps, with its pressure corrected to DFT's, to 45% of their starting temperature, and then to 300 K in a few ps. VASP, in r²SCAN+rVV10 without spin, then relaxed each glass's atoms and volume at 0 K. Springs kept the hot anions from pairing. So fast a quench leaves more disorder than a real glass has, and the composition may really crystallise or unmix.", "cell": "Number 5 of 6. One cell's values scatter about the glass's.", "atoms_in_the_cell": {"Nb": 1, "O": 69, "Si": 4, "Ta": 9, "Zr": 18}, "structure": {"method": "A learned potential's quench, last relaxed in r²SCAN+rVV10 by our DFT code.", "cubic_cell_side_angstrom": 10.877, "positions_angstrom": {"Nb": [[6.65, 1.44, 4.21]], "O": [[0.6, 6.05, 2.12], [4.05, 5.01, 3.44], [7.91, 6.37, 7.13], [9.31, 9.12, 4.12], [9.44, 0.78, 6.5], [4.65, 0.11, 0.17], [5.33, 5.65, 6.74], [8.88, 10.27, 1.84], [2.91, 4.52, 7.3], [6.97, 10.12, 10.63], [0.36, 3.3, 7.52], [5.32, 2.33, 3.24], [0.47, 4.37, 10.67], [6.98, 5.38, 4.85], [9.38, 5.53, 9.7], [2.94, 9.28, 4.74], [0.45, 0.42, 2.74], [1.57, 3.37, 2.32], [9.21, 4.99, 3.07], [6.21, 5.07, 9.22], [9.09, 9.61, 8.89], [4.57, 8.23, 0.1], [3.39, 4.18, 9.95], [4.64, 7.27, 4.79], [7.48, 2.7, 5.44], [10.34, 8.53, 6.8], [7.78, 9.2, 6.48], [7.75, 7.61, 9.71], [6.48, 5.24, 1.56], [7.13, 8.47, 1.59], [1.84, 4.45, 4.84], [7.63, 2.38, 2.57], [10.39, 10.48, 10.76], [6.41, 0.05, 2.41], [2.77, 7.44, 2.85], [2.25, 6.61, 6.14], [3.05, 1.68, 7.38], [8.41, 0.48, 4.11], [0.69, 8.61, 1.69], [2.79, 10.49, 2.33], [2.4, 9.05, 7.87], [0.52, 0.12, 8.31], [1.92, 1.38, 10.5], [10.09, 2.35, 0.86], [9.33, 1.47, 9.24], [5.32, 3.17, 7.65], [1.75, 6.72, 10.61], [4.69, 10.77, 8.4], [0.21, 6.26, 7.76], [6.09, 2.25, 10.44], [10.22, 2.54, 4.1], [4.23, 3.36, 5.39], [6.37, 10.36, 4.8], [5.34, 8.67, 6.95], [7.08, 0.43, 8.07], [10.41, 7.83, 10.04], [0.63, 10.26, 5.35], [4.03, 6.67, 8.67], [0.64, 7.64, 4.3], [9.04, 6.84, 1.08], [10.33, 4.7, 5.57], [2.57, 1.55, 4.47], [7.96, 3.81, 0.12], [7.25, 7.81, 4.08], [2.38, 9.78, 10.31], [4.89, 8.95, 2.84], [8.54, 3.62, 7.72], [4.0, 3.08, 1.34], [5.24, 1.14, 5.96]], "Si": [[10.04, 0.02, 9.19], [3.82, 8.23, 3.78], [1.13, 7.49, 2.79], [4.31, 2.33, 6.63]], "Ta": [[4.39, 4.88, 8.58], [1.88, 10.86, 3.94], [10.84, 6.24, 0.19], [9.52, 9.94, 5.77], [1.01, 4.92, 6.75], [7.62, 9.59, 3.21], [6.0, 0.57, 9.68], [6.07, 10.35, 6.8], [5.44, 9.55, 1.1]], "Zr": [[0.14, 4.34, 3.59], [1.43, 8.37, 6.17], [7.63, 6.03, 3.07], [2.98, 7.95, 9.7], [7.49, 5.8, 10.6], [1.28, 10.45, 0.93], [2.44, 0.21, 8.67], [2.18, 3.2, 0.35], [6.99, 4.36, 6.73], [3.75, 5.44, 5.35], [8.8, 8.92, 0.15], [3.39, 3.2, 3.37], [6.53, 7.34, 5.95], [9.49, 1.4, 2.45], [9.57, 3.3, 9.98], [9.32, 7.41, 8.29], [9.68, 2.74, 6.26], [6.15, 3.16, 1.36]]}}, "density": {"method": "The volume that VASP's r²SCAN+rVV10 gave after the learned potential's quench.", "known_error": "It was 4% from the measured density (root mean square) in 45 oxide glasses and dense films.", "g_per_cm3": 5.91}, "thermal_conductivity": {"method": "Calculated by the harmonic theory of Allen and Feldman, in r²SCAN+rVV10 without spin, by our plane-wave PAW DFT code. That relaxed the cell's atoms again at its volume, to 0.003 eV/Å, and found its force constants by perturbation theory, at 500 eV and Γ. They were interpolated to 4×4×4 wavevectors, with the long-ranged forces of the Born charges. A mode's diffusivity sums its couplings to the others by the heat flux, and we gave that sum's delta function a Gaussian's standard deviation of 1.2 meV, which is four spacings of the lower half of the modes. The modes have Bose–Einstein statistics, and the structure is frozen at every temperature. Anharmonicity, the long free paths of sound waves, any electrons' heat and a film's interfaces are left out.", "known_error": "It usually reads low, and it failed its check on films. For about 55 bulk oxide glasses at room temperature, it gave a median 0.8 of the measured value, and 0.65 to 1.1 for eight in ten. About a quarter of those were measured as diffusivities, which we multiplied by our own heat capacities. For 19 oxide and nitride films the median was 0.8 too, but that range was 0.5 to 1.6, and it predicted the changes between one laboratory's films no better than assuming none. In–Zn and In–Ga–Zn oxides read 0.45 to 0.75, and no oxide of Hf or Zr could be checked. Other temperatures are nearly unchecked, and the cold values can be much lower still, as Si₃N₄'s was at 100 K.", "cautions": ["Some of these results are doubtful; see the notes after them."], "at_300_k_w_per_m_k": 0.842, "along_x_y_and_z_at_300_k_w_per_m_k": [0.793, 0.864, 0.868], "by_temperature_w_per_m_k": {"100 K": 0.414, "150 K": 0.577, "200 K": 0.695, "250 K": 0.78, "300 K": 0.842, "400 K": 0.92, "500 K": 0.964, "600 K": 0.991}, "notes_on_the_results": {"cautions": ["In this cell, some interpolated modes away from Γ are imaginary, and are left out."]}}, "dielectric_response": {"method": "Perturbation theory in r²SCAN+rVV10 by our DFT code, on a shifted 2×2×2 mesh, with the ions' part from the harmonic modes at Γ. One soft mode can dominate that part in a cell.", "known_error": "These weren't themselves checked against measurements. In 356 oxide cells both constants were a median 2% above those of a method in VASP, whose static constant erred by about 25% against measured oxides. That one was 1.6 to 1.8 times too high for five of nine films with much La or Zr, and only 0.4 to 0.6 of the four highest measured constants, those of Nb₂O₅, SrTa₂O₆, LaLuO₃ and a bismuth borate.", "electronic_dielectric_constant": 4.33, "static_dielectric_constant": 20.2, "mean_born_charges_e": {"Nb": 5.72, "O": -2.41, "Si": 3.72, "Ta": 5.72, "Zr": 5.22}}, "run_times": ["r²SCAN+rVV10 relaxation, perturbation theory with a field and Allen–Feldman sums in our DFT code (101 atoms): 641 s on 16 vCPUs (AMD EPYC)."]}